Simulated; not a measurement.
{"formula": "Ba3GeS5", "space_group": "Pnma", "property": "the band gap in LAK, TASK, mTASK or HLE17, semilocal stand-ins for a hybrid", "method": {"name": "a meta-GGA made for gaps, starting from the crystal as relaxed in r²SCAN+rVV10", "program": "VASP 6.6.1", "settings": {"functional": "mTASK"}, "run_in": "mTASK", "in_general": "Each meta-GGA is self-consistent on the ground state's structure and magnetic order, without spin–orbit coupling. Against measured gaps, our mean signed errors for s–p semiconductors and for insulators over 4.5 eV were: TASK +0.1 and −0.5 eV, mTASK +0.4 and +0.5, LAK −0.2 and −2.4, HLE17 −0.3 and −1.7, and r²SCAN −0.6 and −2.5. All were low for oxides with empty d shells, and TASK averaged −0.7 in oxides and fluorides. VASP gives the levels, and our own scripts find the band edges. Any check in GPAW calls Libxc through a wrapper of our own for LAK and HLE17, and makes some of its PAW files afresh."}, "values": {"band_gap_in_mTASK_in_eV": 3.31, "excess_of_the_least_direct_gap_over_the_band_gap_in_mTASK_in_eV": 0.07}, "structure": {"cell": {"a": 12.001, "b": 9.564, "c": 8.599}, "sites": [["Ba", "4c", 0.0203, 0.25, 0.1128], ["Ba", "8d", 0.182, 0.0179, 0.5761], ["Ge", "4c", 0.4008, 0.25, 0.8054], ["S", "4c", 0.2188, 0.25, 0.8493], ["S", "4c", 0.2657, 0.25, 0.3182], ["S", "4c", 0.4988, 0.25, 0.0201], ["S", "8d", 0.0557, 0.5593, 0.1801]], "relaxed_in": "r²SCAN+rVV10", "starting_structure": "a measured one from the Crystallography Open Database"}, "notes_on_the_results": {"notes": ["Band gap in mTASK, by VASP, on the structure that r²SCAN+rVV10 gave: 3.31 eV, indirect, from Γ to a point near k = (0, 0, 0.42). The least direct gap is 3.38 eV, at a point near k = (0, 0, 0.33). Here k is in the reciprocal axes of the conventional cell.", "Band gap in r²SCAN+rVV10 itself, by our DFT code in the ground state: 2.51 eV, indirect, from Γ to a point near k = (0, 0, 0.42)."]}, "run_times": {"this_calculation": ["VASP, mTASK ground state and band-edge search (36 atoms, 12 k-points): 74 min on 16 vCPUs (Intel Xeon)."]}}